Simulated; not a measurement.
{"formula": "VCrP2", "space_group": "Pmc2_1", "property": "altermagnetism and spin splitting", "method": {"name": "r²SCAN", "program": "dft", "known_error": "Its classing of a given order agreed with a second analysis for all 137 antiferromagnets in our tests, so it is as sure as the calculated order and structure."}, "notes": ["These values belong to the calculated collinear order, which may well not be the real one, and another order would have others.", "In the calculated order, spins are opposed in all of the Cr–Cr pairs at 2.81 Å and in none of the V–V pairs at 2.84 Å. The real crystal's pattern can be another.", "The remaining notes are on the crystal's structure and ground state.", "r²SCAN puts the magnetic metals Cr, Fe and Co too low in energy beside many of their compounds, so one that has been made can seem unstable, most of all where that element is among its competing phases.", "r²SCAN can give a metal moments that are too large, or that the real one lacks, and can choose the wrong order."], "caution": "The crystal's structure or ground state is in some doubt; see the notes after the results.", "values": {"is_altermagnet": false, "largest_spin_moment_within_a_sphere_μB": 2.44, "best_other_order_less_best_altermagnet_meV_per_magnetic_atom": -70}, "structure": {"cell": {"a": 3.38, "b": 6.012, "c": 5.564}, "sites": [["V", "2a", 0, 0.0485, 0], ["Cr", "2b", 0.5, 0.4646, 0.0132], ["P", "2a", 0, 0.328, 0.3005], ["P", "2b", 0.5, 0.1721, 0.7179]], "relaxed_in": "r²SCAN", "starting_structure": "a calculated one from the Materials Project"}, "ground_state": {"method": "r²SCAN", "program": "dft", "energy_above_hull_meV_per_atom": 5, "magnetic_order": "antiferromagnetic"}, "notes_on_the_results": {"notes": ["It isn't an altermagnet, since a translation takes one spin's atoms to the other's, which makes the two spins' bands the same at every k-point. Of the orders that were searched, the best altermagnet lies 70 meV per V or Cr atom higher. That compares the best order of each sort on the structure and k-points of the search's rougher runs, and so leaves out what each gains by relaxing.", "The remaining notes are on the crystal's structure and ground state.", "The ground state's bands, in r²SCAN, touch or overlap only slightly, and that functional can close a real gap."]}}